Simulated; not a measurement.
{"formula": "SrMg2Pd", "space_group": "Cmcm", "property": "electron–phonon coupling and superconductivity", "method": {"name": "Harmonic phonons and their coupling to the electrons by linear response in r²SCAN, without spin–orbit coupling, and then the isotropic Eliashberg equations, with an assumed μ* of 0.13, the conventional value (arXiv:cond-mat/9604124), which we take at the phonons' root mean square energy", "program": "dft", "known_error": "In our tests on 39 superconductors it gave 0.3 to 5.5 times the measured transition temperature, and typically 1.3 times, on 20 its λ was typically 1.5 times the value inferred from experiment, and a few metals that hardly superconduct, or don't, got transitions of up to 12 K."}, "notes": ["The mesh of phonons stands for a supercell 11 Å wide. The electrons' smearing of 0.4 eV, with which the phonons were calculated, can hide a weak charge-density wave. For the sums over the Fermi surface, the phonons and their coupling were interpolated onto a much denser mesh.", "A transition temperature of zero means that none was found down to 0.1 K."], "caution": "Some of these results are doubtful; see the notes after them.", "values": {"electron_phonon_coupling_lambda": 0.32, "lambda_by_the_element_that_moves": {"Sr": 0.09, "Mg": 0.12, "Pd": 0.1}, "three_lowest_branches_share_of_lambda_percent": 25, "most_strongly_coupled_share_of_the_zone_that_gives_half_of_lambda_percent": 38, "superconducting_temperature_K": 0.0, "superconducting_temperature_at_other_mu_star_K": {"0.10": 0, "0.16": 0}, "superconducting_temperature_anisotropic_K": 0.0, "sommerfeld_coefficient_with_phonon_enhancement_mJ_per_K2_per_mol_of_formula_units": 7.3, "states_of_both_spins_at_fermi_level_per_eV_per_atom": 0.59, "plasma_energy_eV": 4.5, "root_mean_square_fermi_speed_1e6_m_per_s": 0.58, "coupling_weighted_logarithmic_mean_phonon_energy_meV": 12, "coupling_weighted_root_mean_square_phonon_energy_meV": 17, "lambda_times_mean_square_phonon_energy_meV2": 87, "phonon_energy_below_which_half_of_lambda_lies_meV": 12, "highest_phonon_energy_meV": 32}, "structure": {"cell": {"a": 4.366, "b": 11.33, "c": 8.205}, "sites": [["Sr", "4c", 0, 0.0529, 0.25], ["Mg", "8f", 0, 0.3333, 0.0606], ["Pd", "4c", 0, 0.7721, 0.25]], "relaxed_in": "r²SCAN", "starting_structure": "a calculated one from the Materials Project"}, "ground_state": {"method": "r²SCAN", "program": "dft", "energy_above_hull_meV_per_atom": 0, "magnetic_order": "none"}, "notes_on_the_results": {"notes": ["With an eighth of the points on the mesh for the Fermi surface, λ comes out within 1%. The full mesh's density of states is within 3% of the converged one. The phonons' own mesh wasn't refined. At q = (0, 0, 0.5), q = (0, 1, 0), q = (0.5, 0.5, 0) and q = (0.5, 0.5, 0.5) in the reciprocal axes of the cell that is given, where a distortion would double the primitive cell, the phonons are merely interpolated, so an instability there could be missed."]}, "run_times": {"this_property": ["r²SCAN single point, 2 runs (8 atoms): 6 s (48 k-points) and 46 s (480 k-points) on 4 vCPUs (Intel Xeon).", "r²SCAN relaxation (8 atoms, 240 k-points, 5 steps): 10 s on 16 vCPUs (AMD EPYC).", "r²SCAN DFPT electron–phonon coupling with its ground state, Boltzmann resistivity and Eliashberg equations (8 atoms, 162 k-points, 6-point q-mesh, 3,072-point fine k- and q-mesh): 44 min on 60 vCPUs (Intel Xeon).", "Together these used 44 vCPU-hours."]}}